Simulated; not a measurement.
{"formula": "CrAu4", "space_group": "I4/m", "property": "altermagnetism and spin splitting", "method": {"name": "r²SCAN", "program": "dft", "known_error": "Its classing of a given order agreed with a second analysis for all 137 antiferromagnets in our tests, so it is as sure as the calculated order and structure."}, "notes": ["The values leave out spin–orbit coupling.", "The remaining notes are on the crystal's structure and ground state.", "r²SCAN can give a metal moments that are too large, or that the real one lacks, and can choose the wrong order."], "values": {"is_altermagnet": false, "largest_spin_moment_within_a_sphere_μB": 3.78}, "measured": ["Measured: ordered moment 3.2 μB (Au4X structure, for Cr, literature magnetic measurement)."], "structure": {"cell": {"a": 6.432, "c": 4.124}, "sites": [["Cr", "2a", 0, 0, 0], ["Au", "8h", 0.203, 0.397, 0]], "relaxed_in": "r²SCAN", "starting_structure": "a calculated one from the Materials Project"}, "ground_state": {"method": "r²SCAN", "program": "dft", "energy_above_hull_meV_per_atom": 0, "magnetic_order": "antiferromagnetic"}, "notes_on_the_results": {"notes": ["In the calculated order, spins are parallel out to 4.12 Å, and opposed in all of the Cr–Cr pairs at 4.99 Å and in none at 6.43 Å. The real crystal's pattern can be another.", "It isn't an altermagnet, since a translation takes one spin's atoms to the other's, which makes the two spins' bands the same at every k-point. None of the orders that were searched is one."]}}